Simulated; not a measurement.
{"material": "amorphous SiO₂/largely crystalline HfO₂ with an oxide layer of 75% Ra and 25% Dy", "family": "dipole layers between amorphous silica and largely crystalline hafnia", "design": {"dopant": "Ra", "codopant": "Dy", "share": 25}, "added_cations_1e14_per_cm2": {"Dy": 1.81, "Ra": 5.44}, "method": "Learned potentials made this structure. NEP89 quenched the two films, and PET-MAD relaxed them, and then, with every mass set to 25 u, melted the middle of the stack at 5000 K, held it at 3200 K for 4.5 ps, cooled it to 1400 K in 9 ps and then to 100 K, and relaxed it. r²SCAN in our DFT code at 500 eV (PAW, Γ point, dipole correction) then relaxed it for up to 12 steps, towards 0.12 eV/Å. Atoms tagged 0 stayed where the potentials put them, and those tagged 2 moved as one body. The undoped stacks' and crystalline oxides' values were calculated beforehand in our DFT code, with the same PAW files. A threshold shift is the vacuum step of a blank, which is the same stack with a layer of HfO₂, less this stack's. The learned potential is poor for open 4f shells, so it melted Y in place of Dy, and only the DFT relaxation tells the two apart. There Dy is trivalent, with its 4f electrons held in the core, so their levels are left out of the gap.", "check_against_measurements": "This method missed its check: for six elements, differences between mean shifts were 0.32 V off, where 0.25 was allowed and predicting no change gives 0.44. That supports a large change's direction, and not its size. The other quantities are unchecked. Measured with Dy alone, in other stacks: about −0.25 V from a 1 nm cap, of which an unknown share reached the interface (Van Elshocht et al., Journal of Vacuum Science and Technology B 27, 209, 2009). No measured shift was compared for Ra.", "limits": "There is no silicon channel, gate metal or fixed charge, and the layer was put at the interface by hand. The potentials have no explicit long-range electrostatics. PET-MAD's energies favour large dipoles more than r²SCAN's do, so it probably exaggerates differences between layers. The slab's free faces can set its gap. The melt's height is fixed by an assumed volume for each oxide, which the added thickness mostly repeats.", "note": "This is one small glass. Its step scatters from glass to glass by 0.6 to 1.2 V, depending on the layer, so only the mean of many is a prediction. A state's shares are as our DFT code divides it among the atoms, and another division would give other shares.", "caution": "Some of these results are doubtful; see the notes after them.", "zero_of_the_shifts": "The blank only adds HfO₂ to HfO₂, which should shift nothing, yet its vacuum step lies 0.26 ± 0.05 V from that of the stack with no layer, for an unknown cause. So the zero of these shifts is unsure by about that much, and those from the blank were mostly more negative than the measured ones.", "threshold_shift_of_all_cells_V": {"mean": -1.025, "standard_error": 0.08, "cells": 124, "mean_from_the_stack_with_no_layer": -0.768}, "r2SCAN": {"vacuum_step_hafnia_less_silica_eV": 0.348, "slab_gap_eV": 3.457, "highest_filled_state_shares": {"O": 0.93, "Si": 0.0, "Hf": 0.07, "Ra": 0.0, "Dy": 0.0}, "lowest_empty_state_shares": {"O": 0.63, "Si": 0.16, "Hf": 0.03, "Ra": 0.04, "Dy": 0.15}, "threshold_shift_V": -2.347, "largest_force_left_eV_per_angstrom": 0.102, "dopants": {"Dy": {"effective_coordination_number": 4.51, "oxygen_bond_angstrom": 2.216, "share_of_its_oxygens_on_Si": 0.78, "share_of_its_oxygens_on_Hf": 0.33}, "Ra": {"effective_coordination_number": 6.48, "oxygen_bond_angstrom": 2.827, "share_of_its_oxygens_on_Si": 0.35, "share_of_its_oxygens_on_Hf": 0.78}}, "Si_O_Si_bridges": 41, "oxygens_on_one_Si": 14, "O_O_bonds": 0}, "HSE06_on_that_structure": {"vacuum_step_hafnia_less_silica_eV": 0.314, "slab_gap_eV": 4.413}, "structure_from_the_learned_potentials": {"cell_angstrom": [10.5, 10.5, 30.0], "elements": "O O O O Si O O Si O O O Si O O Si O O Si O O O O O O O O O O Si O Si O Si O O Si O Si O O O O Si O Si O O Si O O Si Si Si O O Si O O O O O Si Si O Si Si O Si Si Si O O O O O O O O O O O Hf Hf O Hf Hf O O O O O O O O O O O O O Hf O Hf O Hf O O O Hf O O O O Hf O O O O O Hf O Hf O Hf Hf Hf Hf Hf Hf Hf Hf O O O Hf Hf O O Hf O O O Hf O Hf Ra Dy O O O O O Ra Ra Ra O Dy Ra O Ra O O", "tags": "10111101010011110011001101001001100010001001010101010111000000010100100111211111222121211122212122222212121112221111221211211111212212222222111211111111111111111", "positions_angstrom": [[1.261, 2.333, 9.5], [8.316, 8.392, 5.58], [4.256, 2.495, 12.858], [2.424, 0.344, 12.686], [0.498, 3.172, 10.653], [7.548, 6.161, 16.768], [6.318, 6.711, 5.402], [5.324, 2.655, 11.644], [1.421, 1.264, 5.655], [6.557, 10.426, 10.608], [6.534, 1.057, 6.08], [5.37, 5.598, 6.093], [5.06, 7.074, 10.989], [3.807, 5.189, 9.886], [9.33, 10.178, 13.954], [0.008, 6.95, 16.288], [9.181, 1.003, 5.722], [1.27, 0.757, 8.952], [7.987, 10.26, 12.989], [6.73, 1.991, 12.157], [0.269, 9.429, 5.856], [5.67, 9.144, 5.888], [10.467, 7.696, 11.599], [3.226, 7.523, 9.072], [2.613, 5.385, 7.696], [7.936, 6.978, 12.119], [7.86, 4.992, 8.258], [8.038, 2.604, 7.438], [4.594, 5.472, 11.313], [3.978, 0.631, 5.856], [2.709, 4.539, 6.312], [9.393, 6.308, 9.963], [3.812, 8.105, 10.541], [3.137, 3.019, 6.609], [5.168, 0.045, 8.154], [8.206, 8.943, 8.48], [1.129, 10.398, 10.328], [0.126, 0.5, 6.239], [1.202, 4.577, 5.72], [2.591, 0.856, 8.025], [1.208, 4.533, 11.144], [9.595, 8.329, 7.902], [6.825, 8.054, 6.163], [5.647, 4.229, 11.323], [2.78, 1.459, 6.524], [4.826, 1.787, 10.306], [8.992, 4.563, 5.918], [8.951, 7.502, 11.063], [10.44, 6.802, 5.928], [5.441, 10.321, 13.015], [10.389, 5.257, 6.401], [1.028, 0.504, 11.907], [3.793, 6.082, 8.537], [0.022, 10.123, 12.826], [9.523, 3.661, 10.045], [6.731, 0.37, 12.184], [3.939, 5.173, 5.424], [8.042, 10.459, 7.915], [7.034, 8.044, 7.792], [0.086, 0.824, 7.851], [4.993, 6.322, 7.494], [9.786, 8.22, 6.286], [7.77, 4.099, 6.908], [8.383, 8.694, 10.067], [9.235, 4.966, 9.127], [5.184, 0.274, 9.775], [6.305, 4.276, 6.25], [5.329, 0.082, 6.531], [0.666, 5.473, 16.404], [7.97, 1.132, 6.803], [10.423, 5.112, 8.035], [4.157, 9.643, 10.346], [9.079, 7.108, 18.569], [4.609, 3.637, 20.852], [5.748, 7.179, 24.544], [9.271, 9.451, 17.975], [9.72, 7.429, 21.015], [1.722, 5.349, 17.655], [7.029, 9.944, 19.819], [5.189, 0.754, 15.916], [8.511, 1.928, 22.782], [1.791, 8.925, 24.171], [4.377, 0.176, 23.071], [4.536, 0.291, 20.933], [9.625, 3.678, 23.071], [8.692, 5.218, 18.411], [5.789, 5.422, 22.588], [6.842, 7.416, 20.181], [4.37, 7.182, 20.943], [4.49, 8.998, 18.457], [8.19, 7.174, 24.597], [2.938, 0.175, 24.595], [3.262, 5.426, 22.783], [10.183, 4.649, 19.629], [0.498, 7.178, 24.542], [10.044, 4.342, 16.978], [5.748, 3.675, 24.546], [0.54, 8.924, 22.586], [2.939, 3.675, 24.598], [1.79, 5.425, 24.17], [8.19, 0.175, 24.595], [7.043, 8.924, 24.172], [2.973, 2.015, 15.23], [1.791, 1.923, 24.171], [4.839, 5.616, 18.627], [0.539, 5.426, 22.584], [6.949, 9.014, 16.312], [5.362, 8.966, 20.294], [4.892, 7.18, 15.983], [3.262, 1.927, 22.782], [8.513, 8.925, 22.782], [8.51, 5.426, 22.78], [5.578, 5.455, 16.855], [6.281, 3.494, 16.975], [3.372, 9.503, 15.234], [4.224, 4.338, 15.793], [8.189, 3.677, 24.598], [5.789, 1.917, 22.589], [3.857, 0.63, 14.066], [0.538, 1.917, 22.587], [8.716, 7.996, 16.681], [9.562, 0.054, 20.875], [7.041, 1.924, 24.173], [8.624, 8.64, 19.931], [4.956, 9.088, 16.57], [5.703, 5.623, 20.4], [3.638, 1.954, 19.977], [1.026, 3.627, 18.544], [4.376, 3.677, 23.075], [0.606, 1.268, 20.473], [2.939, 7.175, 24.596], [5.79, 8.923, 22.588], [5.063, 1.734, 18.624], [9.627, 0.176, 23.069], [7.042, 5.425, 24.173], [3.262, 8.926, 22.781], [0.498, 3.677, 24.54], [4.377, 7.177, 23.072], [5.749, 0.177, 24.544], [0.498, 0.176, 24.542], [7.301, 4.608, 19.657], [4.474, 2.485, 16.796], [1.311, 5.11, 14.971], [9.627, 7.176, 23.069], [1.443, 7.735, 13.891], [2.974, 3.978, 14.105], [2.118, 0.362, 19.769], [1.783, 2.996, 20.335], [9.308, 8.753, 14.766], [2.598, 7.769, 11.502], [0.432, 2.04, 11.861], [6.203, 7.705, 13.593], [7.107, 1.982, 20.353], [1.271, 0.138, 17.062], [3.816, 5.489, 12.701], [1.204, 6.504, 10.305], [1.628, 6.773, 20.248], [9.546, 0.828, 15.032], [7.808, 1.192, 16.824], [10.406, 1.893, 18.679], [2.754, 2.536, 17.975]]}, "structure_after_r2SCAN": {"cell_angstrom": [10.5, 10.5, 30.0], "elements": "O O O O Si O O Si O O O Si O O Si O O Si O O O O O O O O O O Si O Si O Si O O Si O Si O O O O Si O Si O O Si O O Si Si Si O O Si O O O O O Si Si O Si Si O Si Si Si O O O O O O O O O O O Hf Hf O Hf Hf O O O O O O O O O O O O O Hf O Hf O Hf O O O Hf O O O O Hf O O O O O Hf O Hf O Hf Hf Hf Hf Hf Hf Hf Hf O O O Hf Hf O O Hf O O O Hf O Hf Ra Dy O O O O O Ra Ra Ra O Dy Ra O Ra O O", "tags": "10111101010011110011001101001001100010001001010101010111000000010100100111211111222121211122212122222212121112221111221211211111212212222222111211111111111111111", "positions_angstrom": [[1.272, 2.33, 9.514], [8.316, 8.392, 5.58], [4.07, 2.702, 12.66], [2.343, 0.404, 12.51], [0.476, 3.149, 10.67], [7.134, 6.482, 16.362], [6.318, 6.711, 5.402], [5.209, 2.816, 11.522], [1.421, 1.264, 5.655], [6.468, 10.531, 10.553], [6.534, 1.057, 6.08], [5.37, 5.598, 6.093], [5.028, 7.197, 10.898], [3.727, 5.25, 9.912], [9.19, 10.316, 13.801], [-0.375, 7.2, 16.057], [9.181, 1.003, 5.722], [1.27, 0.757, 8.952], [7.912, 10.465, 12.792], [6.589, 2.149, 12.073], [0.269, 9.429, 5.856], [5.67, 9.144, 5.888], [10.412, 7.651, 11.62], [3.219, 7.551, 9.003], [2.613, 5.385, 7.696], [7.816, 6.89, 11.964], [7.86, 4.992, 8.258], [8.038, 2.604, 7.438], [4.588, 5.617, 11.288], [3.978, 0.631, 5.856], [2.709, 4.539, 6.312], [9.423, 6.323, 9.915], [3.75, 8.187, 10.468], [3.137, 3.019, 6.609], [5.168, 0.045, 8.154], [8.206, 8.943, 8.48], [1.026, 10.361, 10.263], [0.126, 0.5, 6.239], [1.202, 4.577, 5.72], [2.591, 0.856, 8.025], [1.222, 4.456, 11.264], [9.595, 8.329, 7.902], [6.825, 8.054, 6.163], [5.628, 4.37, 11.22], [2.78, 1.459, 6.524], [4.751, 1.909, 10.182], [8.992, 4.563, 5.918], [8.914, 7.468, 11.038], [10.44, 6.802, 5.928], [5.323, 10.494, 12.964], [10.389, 5.257, 6.401], [0.916, 0.485, 11.826], [3.793, 6.082, 8.537], [-0.071, 10.104, 12.742], [9.536, 3.67, 10.031], [6.594, 0.532, 12.116], [3.939, 5.173, 5.424], [8.042, 10.459, 7.915], [7.034, 8.044, 7.792], [0.086, 0.824, 7.851], [4.993, 6.322, 7.494], [9.786, 8.22, 6.286], [7.77, 4.099, 6.908], [8.376, 8.708, 10.061], [9.235, 4.966, 9.127], [5.096, 0.364, 9.746], [6.305, 4.276, 6.25], [5.329, 0.082, 6.531], [0.235, 5.708, 16.074], [7.97, 1.132, 6.803], [10.423, 5.112, 8.035], [4.045, 9.741, 10.28], [8.479, 7.393, 18.326], [4.091, 4.102, 20.554], [5.242, 7.644, 24.237], [8.981, 9.73, 17.736], [9.262, 7.869, 20.721], [1.305, 5.611, 17.313], [6.561, 10.332, 19.409], [4.91, 1.109, 15.703], [8.004, 2.392, 22.475], [1.284, 9.389, 23.864], [3.87, 0.64, 22.764], [4.074, 0.722, 20.639], [9.118, 4.142, 22.764], [8.191, 5.508, 18.066], [5.282, 5.887, 22.281], [6.36, 7.84, 19.962], [3.876, 7.618, 20.632], [4.033, 9.395, 18.172], [7.683, 7.638, 24.29], [2.432, 0.64, 24.288], [2.755, 5.89, 22.476], [9.69, 4.972, 19.266], [-0.009, 7.642, 24.236], [9.598, 4.6, 16.616], [5.242, 4.14, 24.239], [0.034, 9.388, 22.279], [2.432, 4.14, 24.292], [1.283, 5.89, 23.864], [7.683, 0.639, 24.288], [6.536, 9.389, 23.865], [2.665, 2.293, 14.948], [1.284, 2.388, 23.864], [4.405, 6.038, 18.291], [0.032, 5.89, 22.277], [6.645, 9.358, 16.101], [4.904, 9.397, 20.008], [4.523, 7.563, 15.68], [2.755, 2.391, 22.475], [8.006, 9.389, 22.475], [8.003, 5.891, 22.474], [5.141, 5.811, 16.536], [5.913, 3.866, 16.72], [3.056, 9.861, 15.084], [3.792, 4.659, 15.524], [7.683, 4.141, 24.291], [5.282, 2.382, 22.282], [3.687, 0.903, 13.919], [0.032, 2.381, 22.28], [8.368, 8.289, 16.46], [9.04, 0.507, 20.584], [6.535, 2.388, 23.866], [8.155, 9.031, 19.628], [4.651, 9.44, 16.35], [5.224, 6.056, 20.092], [3.163, 2.372, 19.696], [0.567, 3.933, 18.2], [3.869, 4.141, 22.768], [0.112, 1.676, 20.169], [2.432, 7.639, 24.289], [5.283, 9.388, 22.281], [4.622, 2.135, 18.378], [9.12, 0.641, 22.762], [6.535, 5.89, 23.866], [2.755, 9.39, 22.474], [-0.008, 4.142, 24.233], [3.87, 7.642, 22.765], [5.242, 0.641, 24.237], [-0.009, 0.64, 24.236], [6.817, 5.026, 19.368], [4.12, 2.833, 16.556], [0.917, 5.35, 14.652], [9.12, 7.64, 22.762], [1.397, 7.996, 13.922], [2.58, 4.192, 13.811], [1.651, 0.781, 19.546], [1.292, 3.413, 20.019], [8.972, 8.897, 14.541], [2.542, 7.859, 11.438], [0.267, 1.993, 11.804], [6.265, 7.868, 13.575], [6.652, 2.37, 20.068], [0.994, 0.461, 16.81], [3.791, 5.656, 12.651], [1.214, 6.468, 10.417], [1.13, 6.97, 20.027], [9.474, 0.966, 14.853], [7.585, 1.52, 16.582], [9.936, 2.219, 18.34], [2.323, 2.866, 17.682]]}, "notes_on_the_results": {"known_limit": "Where our DFT code holds a lanthanide's 4f shell in the core, it uses pslibrary's PAW files with an added f projector. That projector was set by agreement with VASP, so a repeat in VASP isn't wholly independent. "}, "run_times": ["melt and quench of 2 cells with the learned potential PET-MAD, 64 runs (161 atoms): 2,037 to 5,938 s each on 4 vCPUs (AMD EPYC, Intel Xeon).", "r²SCAN relaxation in our DFT code, 127 runs (161 atoms): 320 to 2,757 s each on 16 vCPUs (AMD EPYC, Intel Xeon).", "HSE06 single point in our DFT code, 4 runs (161 atoms): 553 to 1,303 s each on 16 vCPUs (AMD EPYC, Intel Xeon)."]}